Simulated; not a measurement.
{"formula": "K4CaUSi4O14", "space_group": "P-4n2", "property": "relaxed structure and formation energy", "method": {"name": "r²SCAN", "program": "dft", "known_error": "On compounds of Pa to Cm in our tests, with or without rVV10, it missed over 50 measured formation enthalpies by 0.07 to 0.08 eV per atom and 147 volumes by 2.2% on average. Its competing phases and elements may have used any of our builds. Put on one zero, their energies agreed within 0.13 meV per atom in nine of ten, but about one magnetic run in fifty ended in another state."}, "notes": ["A learned potential took the relaxation's first steps, and DFT finished it. No distortion of lower symmetry was looked for, except any that an order of spins or orbitals brings, so the crystal may be unstable against one.", "The values with spin–orbit coupling rest on a further run, with no atom moved. All the others leave it out. With Pa to Cm we haven't tested the coupling's effect on the formation energy against measurement, and it can differ much between functionals and between programs.", "The hull is built from a list of measured and predicted phases of these elements, in the same method. Most of those were relaxed by a learned potential and then loosely by DFT, which in a few left the potential's cell as it was.", "In our tests the cohesive energies of Th to Cm missed by up to 1 eV per atom.", "A label such as K1 counts that element's sites, in the structure's order.", "Our list of phases has no other structure of this formula, so none was compared.", "Uranium has no stable isotope, so this crystal is radioactive.", "Where empty 5f levels set the gap, that in r²SCAN can be far narrower than a hybrid functional's, and we haven't tested it against measurement.", "With spin–orbit coupling a gap in r²SCAN is usually too narrow, so it needn't be nearer the real one than the gap without."], "caution": "Some of these results are doubtful; see the notes after them.", "values": {"formation_energy_eV_per_atom": -2.943, "energy_above_hull_meV_per_atom": 0, "cohesive_energy_eV_per_atom": 5.83, "band_gap_eV": 2.44, "gap_is_direct": true, "least_direct_gap_eV": 2.44, "density_g_per_cm3": 3.48, "volume_Å3_per_atom": 15.33, "magnetic_order": "none", "formation_energy_with_spin_orbit_eV_per_atom": -2.951, "band_gap_with_spin_orbit_eV": 2.28, "least_direct_gap_with_spin_orbit_eV": 2.28, "dimensions_of_bonding": 3, "is_polar": false, "nearest_neighbours_Å": {"Si–O": 1.58, "U–O": 1.84, "Ca–O": 2.32, "K–O": 2.72}, "neighbours": {"K1": "13 O at 2.89 to 3.56 Å and 2 Si at 3.42 Å", "K2": "10 O at 2.72 to 3.37 Å [4 more O at 3.54 to 3.62 Å]", "Ca": "6 O at 2.32 Å [CaO₆ octahedron, angles 86 to 94°]", "U": "6 O (2 at 1.84 and 4 at 2.22 Å, the nearest two 180° apart) [UO₆ octahedron, uneven bonds]", "Si": "4 O at 1.58 to 1.65 Å [SiO₄ tetrahedron, angles 104 to 113°]", "O1": "1 U at 1.84 Å, 1 Ca at 2.32 Å and 4 K (2 at 3.37 and 2 at 3.56 Å)", "O2": "2 Si at 1.64 Å (177° apart) and 3 K (1 at 3.05 and 2 at 3.19 Å)", "O3": "2 Si at 1.65 Å (144° apart) and 2 K at 2.89 Å", "O4": "1 Si at 1.62 Å, 1 U at 2.22 Å and 3 K (2 at 3.01 and 1 at 3.32 Å)", "O5": "1 Si at 1.58 Å, 1 Ca at 2.32 Å and 3 K (1 at 2.72, 1 at 3.17 and 1 at 3.37 Å)"}, "shortest_distances_of_other_pairs_Å": {"Si–Si": 3.14, "K–Si": 3.4, "U–Si": 3.77, "Ca–Si": 3.79, "K–Ca": 3.96, "K–U": 3.96}, "lowest_mixture_of_other_formulas": [{"formula": "K2CaSi4O10", "space_group": "P-1", "share_of_atoms": 0.472, "formation_energy_eV_per_atom": -2.964, "structure_is_from": "OQMD"}, {"formula": "K4CaU3O12", "space_group": "Im-3m", "share_of_atoms": 0.278, "formation_energy_eV_per_atom": -3.06, "structure_is_from": "the Materials Project"}, {"formula": "K2Si2O5", "space_group": "P2_1/c", "share_of_atoms": 0.25, "formation_energy_eV_per_atom": -2.738, "structure_is_by_analogy": true}], "energy_above_that_mixture_meV_per_atom": -9}, "structure": {"cell": {"a": 9.398, "c": 8.333}, "sites": [["K", "4f", 0.1559, 0.3441, 0.25], ["K", "4g", 0.2887, 0.7887, 0.25], ["Ca", "2a", 0, 0, 0], ["U", "2b", 0, 0, 0.5], ["Si", "8i", 0.117, 0.6189, 0.5531], ["O", "4e", 0, 0, 0.2786], ["O", "4f", 0.3854, 0.1146, 0.25], ["O", "4h", 0, 0.5, 0.0086], ["O", "8i", 0.0523, 0.77, 0.4932], ["O", "8i", 0.0867, 0.7692, 0.018]], "relaxed_in": "r²SCAN", "before_relaxation": {"source": "a calculated one from the Materials Project", "space_group": "P-4n2", "cell": {"a": 9.391, "c": 8.346}, "sites": [["K", "4f", 0.1561, 0.3439, 0.25], ["K", "4g", 0.2896, 0.7896, 0.25], ["Ca", "2a", 0, 0, 0], ["U", "2b", 0, 0, 0.5], ["Si", "8i", 0.1168, 0.6194, 0.5534], ["O", "4e", 0, 0, 0.2775], ["O", "4f", 0.3852, 0.1148, 0.25], ["O", "4h", 0, 0.5, 0.0077], ["O", "8i", 0.0509, 0.7706, 0.4945], ["O", "8i", 0.0881, 0.769, 0.0185]]}}, "notes_on_the_results": {"notes": ["Through its 6 O, Ca shares corners with 2 U and 4 Si. Through its 6 O, U shares corners with 2 Ca and 4 Si. Through its 4 O, Si shares corners with 1 Ca, 1 U and 2 Si (Si–O–Si 144 to 177°). That count leaves out K.", "The formation energy is relative to bcc K, fcc Ca, α-U, diamond Si and O₂ molecules.", "The K₂Si₂O₅ in the mixture lies 4 meV per atom below a measured form, which is in space group Cc (COD 2003026).", "The relaxed crystal is itself among the listed phases, one from the Materials Project, and the Materials Project or the COD lists a sample in its space group.", "No moments survive from a start with parallel spins.", "The band gap is direct, at A. The conduction bands are as low at Γ, to within 0.01 eV.", "Its band edges weren't searched for again with spin–orbit coupling, so its gap with that may be too wide."]}, "run_times": {"relaxation_and_ground_state": ["The learned potential PET-OMat, first guess at the structure, which DFT may not use (48 atoms): 8 s on 4 vCPUs (Intel Xeon).", "r²SCAN single point, 2 runs (48 atoms): 25 s (54 k-points) and 31 s (3×3×3 k-mesh, spin-polarised) on 16 vCPUs (AMD EPYC).", "r²SCAN single point (48 atoms, 3×3×3 k-mesh): 43 s on 4 vCPUs (AMD EPYC).", "r²SCAN relaxation (48 atoms, 3×3×3 k-mesh, 8 steps): 2.1 min on 16 vCPUs (AMD EPYC).", "r²SCAN single point with band energies, 2 runs (48 atoms, 3×3×3 k-mesh): 46 s (bands at 30 k-points) and 54 s (bands at 52 k-points) on 16 vCPUs (AMD EPYC).", "r²SCAN+SOC single point with band energies (48 atoms, 3×3×3 k-mesh, bands at 11 k-points): 66 s on 16 vCPUs (AMD EPYC).", "Together these used 96 vCPU-minutes."]}}